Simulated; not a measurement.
{"formula": "RbNaSnO3", "space_group": "C2/c", "property": "effective masses", "method": {"name": "r²SCAN without spin–orbit coupling or phonons, as the bare bands' conductivity masses, averaged over each edge's carriers at 300 K", "program": "The DFT code and BoltzTraP2 26.3.1", "known_error": "We have no test on bands as narrow as its holes', whose masses depend strongly on the functional, and whose real carriers often hop as small polarons, while in our tests the electrons' masses of 12 semiconductors were 8% off HSE06's."}, "notes": ["A carrier's mass is the harmonic mean over directions.", "The distance to the next band is the least at one k-point, among the states within 0.1 eV of the edge.", "Coordinates of k are in the reciprocal axes of the conventional cell.", "The remaining notes are on the crystal's structure and ground state.", "The gap in r²SCAN is typically 20 to 30% too narrow, by our tests."], "structure": {"cell": {"a": 5.954, "b": 11.531, "c": 5.732, "beta": 97.31}, "sites": [["Rb", "4e", 0, 0.2361, 0.25], ["Na", "4e", 0, 0.9215, 0.25], ["Sn", "4e", 0, 0.5571, 0.25], ["O", "4e", 0, 0.7246, 0.25], ["O", "8f", 0.2204, 0.4751, 0.4971]], "relaxed_in": "r²SCAN", "starting_structure": "a calculated one, made by putting other elements into a structure from the Materials Project or the Crystallography Open Database and relaxing it with the learned potential PET-OMat"}, "values": {"electron_mass_mₑ": 0.41, "electron_masses_by_direction_mₑ": {"at 3° from the normal to the ab plane": 0.36, "along b": 0.42, "at 3° from a": 0.46}, "electron_density_of_states_mass_mₑ": 0.4, "effective_density_of_conduction_states_at_300_K_per_cm3": 6.4e+18, "conduction_bottom_at": "Γ", "distance_to_the_next_conduction_band_eV": 3.06, "hole_mass_mₑ": 4.1, "hole_masses_by_direction_mₑ": {"along c": 1.6, "normal to the bc plane": 8.9, "along b": 45}, "hole_density_of_states_mass_mₑ": 10, "effective_density_of_valence_states_at_300_K_per_cm3": 7.9e+20, "valence_top_at": "near k = (0, 0.36, 0)", "distance_to_the_next_valence_band_eV": 0.0}, "ground_state": {"method": "r²SCAN", "program": "dft", "energy_above_hull_meV_per_atom": 37, "magnetic_order": "none"}, "notes_on_the_results": {"notes": ["The valence band comes within 0.02 eV of its top at Γ too."]}, "run_times": {"this_property": ["r²SCAN single point with band energies, 5 runs (12 atoms, 45 k-points): from 4 s (bands at 94 k-points) to 16 s (bands at 320 k-points) on 16 vCPUs (AMD EPYC), summing to 41 s.", "r²SCAN single point with band energies (12 atoms, 45 k-points, bands at 1 k-point): 8 s on 4 vCPUs (Intel Xeon).", "BoltzTraP2, band interpolation and Boltzmann transport (12 atoms, 6 bands, 614 irreducible k-points): 7 s on 4 vCPUs (Intel Xeon).", "Together these used 12 vCPU-minutes."]}}